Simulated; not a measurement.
{"formula": "Ir", "space_group": "Fm-3m", "property": "the elastic constants, and the bulk, shear and Young's moduli", "method": {"name": "small strains, starting from the crystal as relaxed in vdW-DF-cx", "program": "VASP 6.6.1", "run_in": "vdW-DF-cx", "as_run": ["VASP strained the relaxed crystal, in vdW-DF-cx."], "in_general": "The cell is strained slightly along each independent direction, its atoms are relaxed, and the elastic constants are read from the stresses, in the ground state's own method and magnetic order. The moduli are Hill's means for a dense polycrystal at 0 K. They say how a perfect crystal gives at first, and nothing of when it yields or breaks. Our DFT code, VASP or ABINIT gives the forces and stresses, and our own scripts fit the constants to them. Outside our DFT code they also relax the atoms, and they correct VASP's stress for its cutoff."}, "notes": ["VASP strained the relaxed crystal, in vdW-DF-cx."], "values": {"bulk_modulus_in_GPa": 383, "shear_modulus_in_GPa": 239, "Young's_modulus_in_GPa": 593}, "structure": {"cell": {"a": 3.838}, "sites": [["Ir", "4a", 0, 0, 0]], "relaxed_in": "vdW-DF-cx", "starting_structure": "a measured one from the Crystallography Open Database"}, "notes_on_the_results": {"notes": ["Elastic constants in GPa (atoms relaxed under strains of about 2%): C₁₁ = 634, C₁₂ = 257, C₄₄ = 279.", "A polycrystal, by Hill's mean: bulk modulus 383 GPa, shear modulus 239 GPa, Young's modulus 593 GPa, Poisson's ratio 0.24."]}, "run_times": {"this_calculation": ["The learned potential PET-OMat, finite-difference Hessian to precondition DFT's relaxation, 2 runs (1 atom): 1 s each on 4 vCPUs (AMD EPYC).", "VASP, vdW-DF-cx relaxation in a fixed cell for the elastic constants, 2 runs (1 atom, 30×30×30 k-mesh, 1 step): 72 s to 1.8 min each on 16 vCPUs (AMD EPYC).", "Together these used 48 vCPU-minutes."]}}